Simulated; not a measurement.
{"formula": "Zr2S3", "space_group": "C2/m", "property": "optical response and colour of a metal", "method": {"name": "r²SCAN", "program": "dft", "known_error": "In our tests on 21 metals, its reflectance near 633 nm missed the measured one by 4 percentage points in the median, but by 19 to 28 in copper, TiN and AuAl₂, and in an earlier test by 38 in VN."}, "notes": ["The spectrum is that of independent particles, without local fields or spin–orbit coupling. The free electrons' damping isn't calculated, but taken as 0.1 eV. The transitions between bands are smeared by 0.1 eV, and their lifetimes, which would smooth peaks and dips, are left out.", "A reflectance is a flat surface's at normal incidence, and the colour is that of its mirror reflection in daylight. They and ε are means over polarisations. The film is free-standing and has that mean ε, and the sunlight is AM1.5G. The sphere is far smaller than the wavelength, and a value for a range is a mean over photon energy. The dip is the lowest clear local minimum from 390 to 750 nm, and its place is only rough.", "The lowest plasmon is taken as the first energy at which ε₁ rises through zero with an ε₂ under 2, or under 5 if that zero is sharp. The strongest peak of energy loss can lie far higher. Over 8 eV ε₁ often grazes zero, so the plasmon can be many eV wide, and another zero could have counted. Its energy hasn't been tested against measurement."], "caution": "The crystal's structure or ground state is in some doubt; see the notes after the results.", "structure": {"cell": {"a": 6.296, "b": 10.891, "c": 6.34, "beta": 109.24}, "sites": [["Zr", "2a", 0, 0, 0], ["Zr", "2d", 0, 0.5, 0.5], ["Zr", "4g", 0, 0.3246, 0], ["S", "4i", 0.2506, 0, 0.7536], ["S", "8j", 0.2488, 0.3318, 0.7396]], "relaxed_in": "r²SCAN", "starting_structure": "a calculated one, made by putting other elements into a structure from the Materials Project or the Crystallography Open Database and relaxing it with the learned potential PET-OMat"}, "values": {"unscreened_plasma_energy_of_free_electrons_eV": 3.92, "least_unscreened_plasma_energy_over_polarisations_eV": 3.13, "polarisation_of_plasmon_and_onset": "in the direction in which the crystal conducts best", "lowest_plasmon_eV": 20.14, "interband_onset_eV": null, "reflectance_percent": {"450 nm": 18, "550 nm": 24, "633 nm": 44, "650 nm": 47}, "permittivity_at_633_nm": {"ε1": -2.2, "ε2": 4.7}, "dip_in_reflectance": {"wavelength_nm": 460, "reflectance_percent": 18}, "interband_ε2": {"0.5 eV": 4.3, "0.75 eV": 6.5, "1 eV": 21, "1.25 eV": 20, "1.5 eV": 14, "2 eV": 4.3, "3 eV": 4.5, "5 eV": 8.7}, "plasmonic_quality_−ε1/ε2_at_633_nm": 0.47, "colour_CIELAB": {"L*": 60, "a*": 16, "b*": 15, "C*": 23}, "sunlight_absorbed_by_an_opaque_piece_percent": 53, "daylight_through_a_10_nm_film_percent": 67, "width_of_hyperbolic_range_eV": 0.11, "absorption_of_a_small_sphere_in_water_um2_per_um3": {"400 to 700 nm": 25, "700 to 1350 nm": 11}, "mean_interband_ε2_from_800_to_2500_nm": 14}, "ground_state": {"method": "r²SCAN", "program": "dft", "energy_above_hull_meV_per_atom": 0, "magnetic_order": "none"}, "notes_on_the_results": {"notes": ["The free electrons' plasma energy is 3.92 eV (4.4 at 44° from a, 4.1 along b and 3.1 at 25° from c). The plasmon is given for light polarised in the direction in which the crystal conducts best. That polarisation's ε₁ first rises through zero at 2.24 eV, but with an ε₂ of 2.9 that is too damped to count as a plasmon. With such a loss a zero counts only if its width is under a fifth of its energy, and this one's width is 0.60 eV. The lowest zero that is sharp, or has little loss, is the plasmon at 20.14 eV.", "Up to 8 eV, the mean ε₂ of the transitions between bands has local peaks of 20 at 1.1 eV and 9.0 at 5.2 eV. For light polarised in the direction in which the crystal conducts best, the ε₂ of the transitions between bands is already over 1 at 0.3 eV, the lowest energy that is looked at, so no onset is given. A clear window, in which it stays under 1 just above the plasmon, is looked for only where the plasmon lies under 5 eV.", "At 633 nm, by axis, ε is −4.2 + 5.5i along b, −3.3 + 4.0i at 35° from a and 0.74 + 4.7i at 16° from c. Depending on the polarisation, the reflectance runs from 27 to 54%, a contrast of 27 points.", "Between 0.5 and 5 eV, a small sphere of it in water absorbs with its most prominent peak at 2.04 eV, where its cross-section for each volume is 41 μm² per μm³ and ε is −2.2 + 3.5i for the polarisation that absorbs most. The sphere's plasmon needs ε₁ near −3.5 and a small ε₂.", "From 0.67 eV to 0.78 eV the crystal is hyperbolic: ε₁ is negative for one polarisation and positive for another, and in both larger in size than ε₂. The loss matters least at 0.72 eV, where ε is −27 + 7.4i at 50° from c and 17 + 13i at 31° from a. Its lower end is set by the positive ε₁, and just beyond it ε is 8.1 + 8.4i at 33° from a. Its upper end is set by the positive ε₁, and just beyond it ε is 23 + 24i at 30° from a.", "The remaining notes are on the crystal's structure and ground state.", "Learned potentials relaxed some other structures of this formula and put them higher, and DFT didn't calculate them, so one may still be lower."]}, "run_times": {"this_property": ["r²SCAN single point with independent-particle optics (10 atoms, 288 k-points, 79 empty bands): 49 min on 4 vCPUs (AMD EPYC)."]}}